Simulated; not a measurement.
{"formula": "RbAuTe", "space_group": "P6_3/mmc", "property": "electron–phonon coupling and superconductivity", "method": {"name": "An attempt at harmonic phonons and their coupling to the electrons by linear response in r²SCAN, without spin–orbit coupling, and then at the isotropic Eliashberg equations, with an assumed μ* of 0.13, the conventional value (arXiv:cond-mat/9604124), which we take at the phonons' root mean square energy", "program": "dft"}, "notes": ["Spin–orbit coupling is left out, which may matter with Au.", "The second relaxation and the linear response have no dispersion forces.", "The remaining notes are on the crystal's structure and ground state.", "The measured crystal that matches it was made under high pressure, and may be only metastable at normal pressure."], "caution": "Some of these results are doubtful; see the notes after them.", "values": {"electron_phonon_coupling_lambda": null, "superconducting_temperature_K": null}, "structure": {"cell": {"a": 4.713, "c": 10.223}, "sites": [["Rb", "2a", 0, 0, 0], ["Au", "2c", "1/3", "2/3", 0.25], ["Te", "2d", "1/3", "2/3", 0.75]], "relaxed_in": "r²SCAN+rVV10", "starting_structure": "a measured one from the Crystallography Open Database"}, "ground_state": {"method": "r²SCAN+rVV10", "program": "dft", "energy_above_hull_meV_per_atom": 0, "magnetic_order": "none"}, "notes_on_the_results": {"notes": ["No value is given. It is a semimetal or a poor metal, with a plasma energy of 0.6 eV in r²SCAN, whose few carriers depend too much on the functional and the mesh. There were 2 runs, in which the phonons' mesh, the k-points and the Fermi surface's mesh stood for supercells of the following widths. At 14, 28 and 85 Å, the run couldn't be completed. At 19, 38 and 95 Å, the plasma energy was too low, and λ was 0.044.", "The run's numbers follow all the same. They may be far off.", "The DFT code relaxed the crystal again in r²SCAN, where its volume is 3.3% larger. Linear response gave its harmonic phonons and their coupling to the electrons, on a mesh that stands for a supercell 19 Å wide. The electrons' smearing of 0.4 eV, with which the phonons were calculated, can hide a weak charge-density wave. For the sums over the Fermi surface, the phonons and their coupling were interpolated onto a much denser mesh.", "Coupling: λ = 0.04, with 0.03 states per eV per atom at r²SCAN's Fermi level. The phonons that couple have a logarithmic mean of 9.3 meV and a root mean square of 12.0 meV, so λ⟨ω²⟩ = 6 meV². That product goes inversely as the mass of the atoms that move, so it weighs light atoms most, and compares the strength of scattering only between crystals of like masses. The highest phonon is 19.3 meV.", "Phonons under 13.4 meV give half of λ. By wavevector, under 1% of the zone gives half. The three lowest of the 18 branches give 11%. By the atoms that move, Rb gives 0.01, Au gives 0.01 and Te gives 0.02.", "Transition: the isotropic Eliashberg equations give none down to 0.1 K with an assumed repulsion of μ* = 0.13, or even 0.10.", "The coupling makes the electrons 1 + λ = 1.04 times as heavy, and with that their heat capacity over the temperature is γ = 0.19 mJ/(mol K²) per formula unit. The bands alone give a plasma energy of E = 0.6 eV and a Fermi speed of v = 0.42 × 10⁶ m/s, in the mean over directions. With no isotropic transition, no gap, penetration depth or coherence length is given.", "With an eighth of the points on the mesh for the Fermi surface, λ comes out 9% lower. The density of states on the mesh for the Fermi surface is 8% above the converged one, so λ is probably about as much too high. The figure that is given for the states at the Fermi level is the converged one, and not the mesh's. These numbers are from the run at 19, 38 and 95 Å.", "The remaining notes are on the crystal's structure and ground state.", "The ground state's bands, in r²SCAN+rVV10, touch or overlap only slightly, and that functional can close a real gap."], "on_the_method": {"known_error": "In our tests on 39 superconductors it gave 0.3 to 5.5 times the measured transition temperature, and typically 1.3 times, on 20 its λ was typically 1.5 times the value inferred from experiment, and a few metals that hardly superconduct, or don't, got transitions of up to 12 K. Those runs had passed the checks that this one failed."}}, "run_times": {"this_property": ["r²SCAN single point, 2 runs (6 atoms): 5 s (75 k-points) and 10 s (605 k-points) on 4 vCPUs (Intel Xeon).", "r²SCAN relaxation (6 atoms, 256 k-points, 5 steps): 15 s on 4 vCPUs (Intel Xeon).", "r²SCAN DFPT electron–phonon coupling with its ground state, Boltzmann resistivity and Eliashberg equations, stopped by an error (6 atoms, 144 k-points, 18-point q-mesh): 19 min on 60 vCPUs (Intel Xeon).", "r²SCAN DFPT electron–phonon coupling with its ground state, Boltzmann resistivity and Eliashberg equations (6 atoms, 256 k-points, 32-point q-mesh, 4,000-point fine k- and q-mesh): 11 min on 60 vCPUs (Intel Xeon).", "Together these used 30 vCPU-hours."]}}